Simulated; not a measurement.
{"formula": "MgZn3Se4", "space_group": "I-42m", "property": "lattice thermal conductivity", "of": {"temperature_K": 300}, "method": {"name": "the phonons' Boltzmann equation with three-phonon, four-phonon and isotope scattering, and wave-like tunnelling between branches, on forces from r²SCAN", "program": "The DFT code, phono3py 4.13 and FourPhonon 1.3, with our own scripts for the force constants", "known_error": "In our test of r²SCAN near 300 K on 44 crystals that are bonded in three dimensions, it lay typically 13% above single crystals' measured values and 50% above polycrystals', and one in ten was off by a factor of 2."}, "notes": ["Mg and Zn are ordered here on sites with like surroundings, over which a real sample may mix them at random. The conductivity is the ordered model's. Scattering by disorder is left out, so the disordered alloy's may be several times lower, above all where it mixes unlike masses.", "The conductivity is a mean over directions, for the perfect lattice as it is at 0 K, whether or not that survives to this temperature.", "The force constants were fitted to the forces in 140 randomly displaced supercells, with Born charges found by perturbation theory with r²SCAN.", "The strongest bonds set the cubic forces' share, which says little of a loosely held atom.", "The carriers' medians are weighted by the heat that each mode carries, and that of the free path needn't be the product of the other two. These medians follow whichever modes still carry the heat, so more scattering can raise them.", "Branches are counted from the lowest at each wavevector.", "The phonons' mesh has 1,210 wavevectors, and a listed mode's share of the heat is that of all its equivalent wavevectors together. The modes nearest Γ also stand for the longer waves that the mesh misses, so their shares, and those of the lowest frequencies, depend on the mesh.", "Tunnelling between branches is in the conductivity, and is left out of the shares of the heat and of the medians. Tunnelling isn't calculated again for any figure in grains, with one isotope or without four-phonon scattering.", "The grains' walls are taken to scatter every phonon.", "Wavevectors q are in the reciprocal axes of the conventional cell.", "The remaining notes are on the crystal's structure and ground state.", "The gap in r²SCAN is typically 20 to 30% too narrow, by our tests."], "values": {"conductivity_W_per_m_K": 13, "conductivity_by_axis_W_per_m_K": {"a": 13, "b": 13, "c": 13}, "isotopically_pure_conductivity_W_per_m_K": 13, "conductivity_in_100_nm_grains_W_per_m_K": 5.6, "lattice_thermal_diffusivity_mm2_per_s": 7.8, "isochoric_heat_capacity_MJ_per_m3_K": 1.65, "heat_carriers": {"median_free_path_nm": 160, "median_speed_km_per_s": 2.2, "median_lifetime_ps": 59, "percent_of_heat_capacity_that_carries_half_the_heat": 1.0}, "frequency_below_which_heat_is_carried_cm-1": {"50%": 40, "90%": 89}, "percent_of_heat_by_frequency_cm-1": {"0 to 20": 14, "20 to 40": 37, "40 to 60": 26, "60 to 80": 10, "80 to 100": 6, "100 to 120": 3, "over 120": 5}, "percent_of_heat_by_branch": {"1": 31, "2": 24, "3": 25, "4": 2, "5": 2, "6": 3, "7 to 24": 13}, "modes_that_carry_the_most_heat": [{"branch": 3, "at": "q = (1/11, 0, 1/5)", "equivalent_wavevectors": 8, "frequency_cm-1": 36, "speed_km_per_s": 4.4, "lifetime_ps": 130, "percent_of_heat": 4.4}, {"branch": 3, "at": "q = (1/11, 0, 0)", "equivalent_wavevectors": 4, "frequency_cm-1": 22, "speed_km_per_s": 4.1, "lifetime_ps": 250, "percent_of_heat": 4.3}, {"branch": 3, "at": "q = (1/11, 1/11, 0)", "equivalent_wavevectors": 4, "frequency_cm-1": 34, "speed_km_per_s": 4.4, "lifetime_ps": 160, "percent_of_heat": 2.8}, {"branch": 1, "at": "q = (1/11, 0, 0)", "equivalent_wavevectors": 4, "frequency_cm-1": 13, "speed_km_per_s": 2.5, "lifetime_ps": 440, "percent_of_heat": 2.7}, {"branch": 3, "at": "q = (0, 0, 1/5)", "equivalent_wavevectors": 2, "frequency_cm-1": 24, "speed_km_per_s": 4.1, "lifetime_ps": 280, "percent_of_heat": 2.7}, {"branch": 2, "at": "q = (1/11, 0, 0)", "equivalent_wavevectors": 4, "frequency_cm-1": 14, "speed_km_per_s": 2.6, "lifetime_ps": 350, "percent_of_heat": 2.5}, {"branch": 2, "at": "q = (1/11, 1/11, 1/5)", "equivalent_wavevectors": 8, "frequency_cm-1": 20, "speed_km_per_s": 2.1, "lifetime_ps": 240, "percent_of_heat": 1.7}, {"branch": 1, "at": "q = (0, 0, 1/5)", "equivalent_wavevectors": 2, "frequency_cm-1": 15, "speed_km_per_s": 2.6, "lifetime_ps": 420, "percent_of_heat": 1.6}], "heat_capacity_weighted_anharmonic_linewidth_percent_of_frequency": 0.85, "cubic_forces_at_classical_thermal_displacements_percent_of_harmonic": 22, "four_phonon_percent_of_heat_carrying_phonons_scattering": 15, "tunnelling_percent_of_conductivity": 1}, "structure": {"cell": {"a": 5.739, "c": 11.464}, "sites": [["Mg", "2a", 0, 0, 0], ["Zn", "2b", 0, 0, 0.5], ["Zn", "4d", 0, 0.5, 0.25], ["Se", "8i", 0.2422, 0.2422, 0.3718]], "relaxed_in": "r²SCAN", "starting_structure": "a calculated one from the Alexandria database"}, "ground_state": {"method": "r²SCAN", "program": "dft", "energy_above_hull_meV_per_atom": 11, "magnetic_order": "none"}, "notes_on_the_results": {"notes": ["The conductivity would be 19% higher without four-phonon scattering, and 1% lower in the relaxation-time approximation.", "Our own correction for the longest sound waves, which phono3py's mesh samples poorly, gives 12% of the conductivity.", "A separate calculation of its harmonic spectrum, by frozen waves, found no imaginary mode at its own wavevectors."]}, "run_times": {"this_property": ["Drawing of randomly displaced supercells: 1 s on 4 vCPUs (AMD EPYC).", "r²SCAN single point, 80 runs: from 7 s (32 atoms, 12 k-points) to 55 s (24 atoms, 32 k-points) on 16 vCPUs, summing to 18 min.", "r²SCAN single point, 64 runs: from 13 s (24 atoms, 9 k-points) to 33 s (24 atoms, 18 k-points) on 4 vCPUs (AMD EPYC), summing to 22 min.", "r²SCAN DFPT permittivity and Born charges with their ground state (8 atoms, 75 k-points, 75-point k-mesh for the density and further k-points of its own for the field's response): 36 s on 4 vCPUs (AMD EPYC 9R45).", "phono3py and FourPhonon, phonon Boltzmann transport with three-phonon scattering and randomly sampled four-phonon processes, after a fit of force constants to given forces (8 atoms, 1,210 three-phonon q-points): 4.0 min on 16 vCPUs (Intel Xeon).", "Together these used 7.4 vCPU-hours."]}}